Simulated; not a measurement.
{"formula": "Ba4CaPo5", "space_group": "R-3m", "property": "relaxed structure and formation energy", "method": {"name": "r²SCAN+rVV10", "program": "our DFT code", "known_error": "On compounds with a large volume per atom in our tests, it missed measured formation enthalpies by 0.06 eV per atom and volumes by 1.7% on average."}, "notes": ["A learned potential took the relaxation's first steps, and DFT finished it. No distortion of lower symmetry was looked for, except any that an order of spins or orbitals brings, so the crystal may be unstable against one.", "The values with spin–orbit coupling rest on a further run, with no atom moved. All the others leave it out. In our tests on six compounds, our DFT code and VASP differed by 0.01 eV per atom on average in the coupling's effect on the formation energy.", "The hull is built from a list of measured and predicted phases of these elements, in the same method. Most of those were relaxed by a learned potential and then loosely by DFT, which in a few left the potential's cell as it was.", "Without spin–orbit coupling, which lowers free atoms of Tl, Pb, Bi and Po, the cohesive energy is too high.", "The density takes Po's mass number as 209.", "A label such as Ba1 counts that element's sites, in the structure's order.", "The formation energy is relative to bcc Ba, fcc Ca and simple cubic Po.", "Our list of phases has no other structure of this formula, so none was compared.", "Nearly all the compounds of Po from which the hull is built are copies of like elements' compounds, so a missing competing phase is likelier than usual.", "Polonium has no stable isotope, so this crystal is radioactive.", "Without spin–orbit coupling, the gap in r²SCAN+rVV10 of a compound of Pb, Bi or Po can be far wider than the real one, as it is in PbTe and Bi₂Te₃.", "With spin–orbit coupling a gap in r²SCAN+rVV10 is usually too narrow, so it needn't be nearer the real one than the gap without."], "values": {"formation_energy_eV_per_atom": -1.804, "energy_above_hull_meV_per_atom": 15, "cohesive_energy_eV_per_atom": 4.14, "band_gap_eV": 1.65, "gap_is_direct": false, "least_direct_gap_eV": 2.21, "density_g_per_cm3": 6.27, "volume_Å3_per_atom": 43.27, "magnetic_order": "none", "formation_energy_with_spin_orbit_eV_per_atom": -1.702, "band_gap_with_spin_orbit_eV": 0.94, "least_direct_gap_with_spin_orbit_eV": 1.58, "dimensions_of_bonding": 3, "is_polar": false, "nearest_neighbours_Å": {"Ca–Po": 3.34, "Ba–Po": 3.55}, "neighbours": {"Ba1": "6 Po at 3.55 Å [octahedron]", "Ba2": "6 Po (3 at 3.55 and 3 at 3.56 Å) [octahedron]", "Ca": "6 Po at 3.34 Å [octahedron, angles 84 to 96°]", "Po1": "6 Ba at 3.55 Å [octahedron]", "Po2": "6 Ba at 3.55 Å [octahedron]", "Po3": "3 Ca at 3.34 Å and 3 Ba at 3.56 Å"}, "lowest_mixture_of_other_formulas": [{"formula": "BaPo", "space_group": "Fm-3m", "share_of_atoms": 0.8, "formation_energy_eV_per_atom": -1.865, "structure_is_by_analogy": true}, {"formula": "CaPo", "space_group": "Fm-3m", "share_of_atoms": 0.2, "formation_energy_eV_per_atom": -1.632, "structure_is_by_analogy": true}], "energy_above_that_mixture_meV_per_atom": 15}, "structure": {"cell": {"a": 4.962, "c": 60.881}, "sites": [["Ba", "6c", 0, 0, 0.2012], ["Ba", "6c", 0, 0, 0.3964], ["Ca", "3a", 0, 0, 0], ["Po", "3b", 0, 0, 0.5], ["Po", "6c", 0, 0, 0.0976], ["Po", "6c", 0, 0, 0.305]], "relaxed_in": "r²SCAN+rVV10", "before_relaxation": {"source": "a guess, made by putting other elements into another crystal's structure, with its cell estimated from like compounds, by learned potentials and a fit to DFT's volumes", "space_group": "R-3m", "cell": {"a": 4.982, "c": 61.055}, "sites": [["Ba", "6c", 0, 0, 0.2012], ["Ba", "6c", 0, 0, 0.3965], ["Ca", "3a", 0, 0, 0], ["Po", "3b", 0, 0, 0.5], ["Po", "6c", 0, 0, 0.0977], ["Po", "6c", 0, 0, 0.3049]]}}, "notes_on_the_results": {"notes": ["The relaxed crystal is itself among the listed phases, one built by analogy with a form of Ba₄CaTe₅.", "No moments survive from a start with parallel spins.", "The band gap is indirect, from Γ to the zone-boundary point k = (0, 0.5, 1). The least direct gap lies at the zone-boundary point k = (0, 0.5, 1). Here k is in the reciprocal axes of the conventional cell."]}, "run_times": {"relaxation_and_ground_state": ["The learned potential PET-MAD, first guess at the structure, which DFT may not use (10 atoms): 16 s on 4 vCPUs (Intel Xeon).", "Our DFT code, r²SCAN+rVV10 single point, 2 runs (10 atoms): 38 s (16 k-points) and 65 s (25 k-points, spin-polarised) on 4 vCPUs (Intel Xeon).", "Our DFT code, r²SCAN+rVV10 relaxation (10 atoms, 25 k-points, 6 steps): 1.8 min on 4 vCPUs (Intel Xeon).", "Our DFT code, r²SCAN+rVV10 relaxation (10 atoms, 121 k-points, 2 steps): 13 s on 16 vCPUs (AMD EPYC).", "Our DFT code, r²SCAN+rVV10 single point with band energies (10 atoms, 25 k-points, bands at 40 k-points): 16 s on 16 vCPUs (Intel Xeon).", "Our DFT code, r²SCAN+rVV10 single point with band energies, 2 runs (10 atoms, 25 k-points): 41 s (bands at 19 k-points) and 65 s (bands at 32 k-points) on 4 vCPUs (Intel Xeon).", "Our DFT code, r²SCAN+rVV10+SOC single point with band energies, 2 runs (10 atoms, 16 k-points): 28 s (bands at 8 k-points) and 16 min (with a search for the band edges over many further k-points) on 16 vCPUs.", "Together these used 4.8 vCPU-hours."]}}